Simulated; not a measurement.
{"formula": "Na3Hg2IrO6", "space_group": "C2/m", "property": "electric field gradients and quadrupole couplings", "method": {"name": "r²SCAN", "program": "dft", "known_error": "These runs use the DFT code's usual PAW data, as the ground state did."}, "notes": ["The gradients are for atoms at rest. Vzz is the tensor's principal value of largest size. A coupling is the size of eQVzz/h, for the isotope's tabulated quadrupole moment Q (Stone, IAEA, INDC(NDS)-0833, 2021). A site's number counts its element's sites in the structure's order.", "Spin–orbit coupling is left out, which can move the gradients at and beside Hg and Ir. In our tests it moved some heavy elements' by next to nothing, and Bi's in Bi₂Se₃ by over half.", "We haven't compared a gradient at Hg with measurement, so the known error doesn't cover it.", "The gradients are those of the magnetic state, whose order, uneven filling of the orbitals or slight distortion can give a site a gradient or an asymmetry that the structure's symmetry forbids. Where it makes a site's atoms differ, the largest is given. An NQR line leaves out the hyperfine field of that order, which would split it.", "The gradient at Ir depends on how its open d shell is filled, which spin–orbit coupling, left out here, can change. In our tests on four salts of Fe with nearly degenerate d orbitals, the splittings were mostly 1.6 to 3 times too large.", "The remaining notes are on the crystal's structure and ground state.", "Without a U, r²SCAN can turn an insulating oxide or halide with moments into a metal.", "The magnetic orders were compared without spin–orbit coupling, which is strong on Ir, and can change which is lowest.", "r²SCAN can give a metal moments that are too large, or that the real one lacks, and can choose the wrong order."], "caution": "The crystal's structure or ground state is in some doubt; see the notes after the results.", "values": {"sites": {"Na1": {"Vzz_1e21_V_per_m2": 2.6, "asymmetry": 0.48, "isotope": "23Na", "quadrupole_coupling_size_MHz": 6.55, "highest_NQR_line_MHz": 3.4}, "Na2": {"Vzz_1e21_V_per_m2": -1.15, "asymmetry": 0.32, "isotope": "23Na", "quadrupole_coupling_size_MHz": 2.88, "highest_NQR_line_MHz": 1.46}, "Hg": {"Vzz_1e21_V_per_m2": 23.4, "asymmetry": 0.49, "Vzz_axis": "at 73° to its shortest bond (to O)", "isotope": "201Hg", "quadrupole_coupling_size_MHz": 219, "highest_NQR_line_MHz": 114}, "Ir": {"Vzz_1e21_V_per_m2": 10.4, "asymmetry": 0.04, "isotope": "191Ir", "quadrupole_coupling_size_MHz": 205, "highest_NQR_line_MHz": 103}, "O1": {"Vzz_1e21_V_per_m2": 5.9, "asymmetry": 0.48, "isotope": "17O", "quadrupole_coupling_size_MHz": 3.65, "highest_NQR_line_MHz": 1.05}, "O2": {"Vzz_1e21_V_per_m2": 6.34, "asymmetry": 0.35, "isotope": "17O", "quadrupole_coupling_size_MHz": 3.92, "highest_NQR_line_MHz": 1.15}}}, "structure": {"cell": {"a": 6, "b": 10.042, "c": 5.662, "beta": 113.79}, "sites": [["Na", "2a", 0, 0, 0], ["Na", "4g", 0, 0.3314, 0], ["Hg", "4h", 0, 0.1686, 0.5], ["Ir", "2d", 0, 0.5, 0.5], ["O", "4i", 0.2924, 0, 0.6923], ["O", "8j", 0.2052, 0.359, 0.7266]], "relaxed_in": "r²SCAN", "starting_structure": "a calculated one, made by putting other elements into a structure from the Materials Project or the Crystallography Open Database and relaxing it with the learned potential PET-OMat"}, "ground_state": {"method": "r²SCAN", "program": "dft", "energy_above_hull_meV_per_atom": 49, "magnetic_order": "antiferromagnetic"}, "notes_on_the_results": {"notes": ["The gradient at Ir is less sure than the known error says.", "At Na1, Na2, Ir, O1 and O2, a coarser mesh of k-points may change the gradient by up to a quarter, or by 0.04 × 10²¹ V/m² where it is small.", "The remaining notes are on the crystal's structure and ground state.", "By the formula's charges, its Ir has four 5d electrons, and in an octahedron spin–orbit coupling usually leaves such an ion with no moment (J = 0). So the real crystal may well have no moments on Ir, and no order of them. In our tests K₂OsBr₆ and Ba₂YIrO₆ kept their moments even with the coupling, though both are really non-magnetic (Warzanowski et al., doi:10.1103/PhysRevB.108.125120, 2023; and Hammerath et al., arXiv:1707.06027, 2017)."]}, "run_times": {"this_property": ["r²SCAN single point with electric field gradients (24 atoms, 640 k-points, spin-polarised): 1.7 min on 16 vCPUs (Intel Xeon).", "r²SCAN single point with electric field gradients on a coarser k-mesh as a check (24 atoms, 288 k-points, spin-polarised): 48 s on 16 vCPUs (Intel Xeon).", "Together these used 41 vCPU-minutes."]}}